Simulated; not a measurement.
{"material": "amorphous SiO₂/largely crystalline HfO₂ with an oxide layer of 75% Ag and 25% Mg", "family": "dipole layers between amorphous silica and largely crystalline hafnia", "design": {"dopant": "Mg", "codopant": "Ag", "share": 75}, "added_cations_1e14_per_cm2": {"Ag": 5.44, "Mg": 1.81}, "method": "Learned potentials made this structure. NEP89 quenched the two films, and PET-MAD relaxed them, and then, with every mass set to 25 u, melted the middle of the stack at 5000 K, held it at 3200 K for 4.5 ps, cooled it to 1400 K in 9 ps and then to 100 K, and relaxed it. r²SCAN at 500 eV (PAW, Γ point, dipole correction) then relaxed it for up to 12 steps, towards 0.12 eV/Å. Atoms tagged 0 stayed where the potentials put them, and those tagged 2 moved as one body. The undoped stacks' and crystalline oxides' values were calculated beforehand in the DFT code, with the same PAW files. A threshold shift is the vacuum step of a blank, which is the same stack with a layer of HfO₂, less this stack's.", "check_against_measurements": "This method missed its check: for six elements, differences between mean shifts were 0.32 V off, where 0.25 was allowed and predicting no change gives 0.44. That supports a large change's direction, and not its size. The other quantities are unchecked. No measured shift was compared for Ag.", "limits": "There is no silicon channel, gate metal or fixed charge, and the layer was put at the interface by hand. The potentials have no explicit long-range electrostatics. PET-MAD's energies favour large dipoles more than r²SCAN's do, so it probably exaggerates differences between layers. The slab's free faces can set its gap. The melt's height is fixed by an assumed volume for each oxide, which the added thickness mostly repeats.", "note": "This is one small glass. Its step scatters from glass to glass by 0.6 to 1.2 V, depending on the layer, so only the mean of many is a prediction. A state's shares are as the DFT code divides it among the atoms, and another division would give other shares.", "zero_of_the_shifts": "The blank only adds HfO₂ to HfO₂, which should shift nothing, yet its vacuum step lies 0.26 ± 0.05 V from that of the stack with no layer, for an unknown cause. So the zero of these shifts is unsure by about that much, and those from the blank were mostly more negative than the measured ones.", "threshold_shift_of_all_cells_V": {"mean": -0.831, "standard_error": 0.078, "cells": 123, "mean_from_the_stack_with_no_layer": -0.569}, "r2SCAN": {"vacuum_step_hafnia_less_silica_eV": 0.161, "slab_gap_eV": 2.83, "highest_filled_state_shares": {"O": 0.43, "Si": 0.01, "Hf": 0.02, "Mg": 0.0, "Ag": 0.54}, "lowest_empty_state_shares": {"O": 0.53, "Si": 0.09, "Hf": 0.03, "Mg": 0.04, "Ag": 0.32}, "threshold_shift_V": -2.066, "largest_force_left_eV_per_angstrom": 0.404, "dopants": {"Ag": {"effective_coordination_number": 2.94, "oxygen_bond_angstrom": 2.281, "share_of_its_oxygens_on_Si": 0.71, "share_of_its_oxygens_on_Hf": 0.47}, "Mg": {"effective_coordination_number": 3.49, "oxygen_bond_angstrom": 1.961, "share_of_its_oxygens_on_Si": 0.71, "share_of_its_oxygens_on_Hf": 0.43}}, "Si_O_Si_bridges": 42, "oxygens_on_one_Si": 12, "O_O_bonds": 0}, "structure_from_the_learned_potentials": {"cell_angstrom": [10.5, 10.5, 28.0], "elements": "O O O O O Si O Si O O O O Si O Si O Si O Si O O O O Si O Si Si Si O Si O O O Si O Si Si O Si Si O O Si O O Si O Si O O O O O O O Si Si O O O O Si O O O O O O Si O O Si O Hf O O O O Hf Hf O O Hf O O Hf O O Hf O Hf O O O O O Hf O Hf O O O O O O O Hf O O O Hf Hf Hf O O Hf O Hf Hf O O O Hf Hf Hf O O O O O O Hf Hf Hf O O Hf O O O O O O Hf O Mg Ag O O Mg O Ag Ag O Ag Ag Ag", "tags": "0001011101010110011000000001011011100000001011011100110001011111101111011222212112112211212122221211222212212112211212122211112221121112111112121111111111111", "positions_angstrom": [[1.98, 3.914, 7.778], [7.871, 2.614, 7.896], [5.545, 5.747, 6.4], [4.864, 8.132, 10.181], [4.013, 0.08, 5.82], [0.839, 1.726, 11.728], [3.587, 5.634, 9.645], [3.329, 3.491, 12.138], [9.98, 6.447, 5.018], [0.473, 0.456, 12.65], [4.756, 4.007, 8.167], [7.911, 6.974, 10.63], [0.583, 4.335, 8.507], [7.159, 9.495, 9.56], [3.492, 8.48, 11.002], [0.914, 9.46, 8.757], [7.845, 2.907, 6.281], [10.269, 2.947, 11.784], [1.954, 0.096, 9.355], [8.814, 4.104, 5.76], [8.344, 1.584, 5.445], [6.611, 7.559, 8.077], [1.002, 4.284, 5.364], [5.262, 9.753, 6.436], [1.362, 9.98, 6.244], [8.335, 0.04, 5.968], [10.143, 5.045, 5.858], [9.922, 9.674, 12.878], [5.351, 8.254, 5.812], [10.364, 6.224, 16.559], [0.31, 8.375, 13.238], [2.798, 0.661, 8.071], [8.063, 2.424, 13.119], [8.025, 10.286, 10.668], [2.522, 4.917, 11.956], [9.176, 7.733, 5.656], [5.084, 4.227, 6.598], [10.095, 8.07, 6.953], [2.203, 3.553, 6.19], [0.196, 9.522, 7.309], [6.27, 3.27, 6.03], [4.989, 9.603, 8.023], [7.09, 5.885, 11.393], [9.394, 0.018, 7.223], [8.861, 0.878, 9.757], [4.736, 4.498, 9.697], [2.123, 1.965, 5.885], [2.291, 5.766, 10.58], [9.202, 9.46, 11.41], [7.651, 6.944, 18.087], [6.756, 10.362, 6.307], [8.835, 9.25, 5.039], [3.685, 8.642, 12.581], [6.97, 0.34, 11.74], [10.26, 2.956, 8.68], [2.582, 0.539, 6.472], [6.294, 7.138, 6.53], [2.944, 9.863, 10.377], [7.734, 7.048, 5.849], [4.079, 3.285, 10.634], [8.202, 4.895, 12.221], [8.659, 3.335, 11.963], [8.132, 3.19, 10.411], [2.261, 7.345, 10.938], [1.188, 1.239, 10.2], [10.331, 5.324, 7.461], [6.088, 4.988, 10.392], [0.947, 5.21, 9.83], [8.803, 2.376, 9.19], [3.582, 6.772, 14.346], [3.7, 4.014, 5.782], [5.894, 8.679, 9.042], [4.047, 2.686, 17.314], [2.006, 7.509, 21.454], [5.503, 0.826, 22.982], [0.255, 1.139, 21.156], [5.502, 3.633, 22.92], [6.506, 7.122, 15.387], [9.006, 2.259, 21.449], [5.277, 0.063, 16.079], [3.382, 1.045, 15.531], [2.003, 0.826, 22.977], [3.093, 5.841, 16.142], [9.056, 2.589, 19.3], [5.507, 8.886, 22.928], [5.506, 7.51, 21.459], [3.685, 7.729, 16.927], [1.945, 7.704, 19.372], [3.756, 10.175, 22.553], [10.305, 7.705, 17.252], [0.257, 10.177, 22.552], [5.889, 4.854, 18.602], [3.755, 1.14, 21.162], [9.006, 6.074, 22.979], [5.501, 6.072, 22.982], [7.259, 8.918, 20.977], [4.057, 3.914, 18.872], [0.255, 6.392, 21.16], [2.506, 1.308, 17.395], [4.18, 10.448, 17.853], [2.004, 6.073, 22.975], [3.755, 6.393, 21.159], [2.002, 3.633, 22.914], [7.255, 6.394, 21.167], [1.699, 10.111, 18.194], [3.749, 3.663, 20.965], [0.253, 4.922, 22.544], [5.383, 7.963, 19.34], [0.255, 8.913, 20.974], [5.117, 4.914, 15.962], [0.31, 3.349, 18.594], [3.751, 4.923, 22.546], [5.504, 2.259, 21.453], [0.044, 5.076, 17.719], [4.47, 3.307, 13.216], [7.256, 10.176, 22.558], [5.57, 2.316, 19.374], [2.004, 2.258, 21.446], [7.181, 8.705, 18.71], [2.008, 8.884, 22.923], [9.004, 3.635, 22.918], [0.25, 3.664, 20.961], [5.3, 7.625, 13.935], [4.424, 3.14, 15.281], [0.362, 8.82, 18.765], [2.156, 2.581, 19.242], [7.253, 3.667, 20.967], [7.255, 1.144, 21.168], [9.007, 8.885, 22.931], [5.613, 9.59, 14.37], [6.068, 1.652, 15.243], [7.253, 4.924, 22.551], [7.167, 3.314, 18.88], [3.618, 8.659, 18.605], [9.004, 9.268, 19.19], [9.01, 0.827, 22.979], [6.947, 5.694, 16.74], [2.939, 5.236, 18.063], [7.751, 3.82, 17.06], [1.15, 6.34, 15.537], [0.716, 2.157, 17.121], [3.764, 8.917, 20.972], [2.251, 2.291, 12.308], [9.006, 7.512, 21.459], [8.949, 5.931, 15.78], [7.186, 0.681, 13.683], [8.259, 3.2, 15.108], [2.724, 4.04, 15.288], [8.807, 10.064, 13.969], [1.95, 7.458, 13.606], [6.142, 6.551, 12.524], [5.548, 1.741, 11.15], [9.179, 6.701, 13.599], [6.801, 9.819, 17.146], [9.217, 7.012, 9.02], [8.343, 8.585, 15.604], [3.123, 0.138, 13.526]]}, "structure_after_r2SCAN": {"cell_angstrom": [10.5, 10.5, 28.0], "elements": "O O O O O Si O Si O O O O Si O Si O Si O Si O O O O Si O Si Si Si O Si O O O Si O Si Si O Si Si O O Si O O Si O Si O O O O O O O Si Si O O O O Si O O O O O O Si O O Si O Hf O O O O Hf Hf O O Hf O O Hf O O Hf O Hf O O O O O Hf O Hf O O O O O O O Hf O O O Hf Hf Hf O O Hf O Hf Hf O O O Hf Hf Hf O O O O O O Hf Hf Hf O O Hf O O O O O O Hf O Mg Ag O O Mg O Ag Ag O Ag Ag Ag", "tags": "0001011101010110011000000001011011100000001011011100110001011111101111011222212112112211212122221211222212212112211212122211112221121112111112121111111111111", "positions_angstrom": [[1.98, 3.914, 7.778], [7.871, 2.614, 7.896], [5.545, 5.747, 6.4], [4.857, 8.087, 10.103], [4.013, 0.08, 5.82], [0.883, 1.768, 11.718], [3.591, 5.642, 9.638], [3.368, 3.499, 12.132], [9.98, 6.447, 5.018], [0.468, 0.504, 12.62], [4.756, 4.007, 8.167], [7.854, 7.034, 10.564], [0.583, 4.335, 8.507], [7.13, 9.542, 9.59], [3.572, 8.509, 11.008], [0.914, 9.46, 8.757], [7.845, 2.907, 6.281], [10.346, 3.032, 11.721], [1.965, 0.094, 9.363], [8.814, 4.104, 5.76], [8.344, 1.584, 5.445], [6.611, 7.559, 8.077], [1.002, 4.284, 5.364], [5.262, 9.753, 6.436], [1.362, 9.98, 6.244], [8.335, 0.04, 5.968], [10.143, 5.045, 5.858], [9.961, 9.707, 12.891], [5.351, 8.254, 5.812], [10.48, 6.367, 16.595], [0.322, 8.404, 13.292], [2.798, 0.661, 8.071], [8.212, 2.531, 13.109], [8.037, 10.301, 10.691], [2.55, 4.914, 11.954], [9.176, 7.733, 5.656], [5.084, 4.227, 6.598], [10.095, 8.07, 6.953], [2.203, 3.553, 6.19], [0.196, 9.522, 7.309], [6.27, 3.27, 6.03], [4.989, 9.603, 8.023], [7.042, 5.928, 11.326], [9.394, 0.018, 7.223], [8.865, 0.878, 9.756], [4.736, 4.508, 9.684], [2.123, 1.965, 5.885], [2.318, 5.798, 10.6], [9.202, 9.461, 11.44], [7.682, 7.296, 17.601], [6.756, 10.362, 6.307], [8.835, 9.25, 5.039], [4.01, 8.823, 12.504], [7.024, 0.398, 11.787], [10.26, 2.956, 8.68], [2.582, 0.539, 6.472], [6.294, 7.138, 6.53], [2.956, 9.861, 10.375], [7.734, 7.048, 5.849], [4.098, 3.295, 10.621], [8.2, 4.974, 12.137], [8.736, 3.433, 11.914], [8.163, 3.21, 10.396], [2.352, 7.37, 11.0], [1.221, 1.262, 10.19], [10.331, 5.324, 7.461], [6.124, 4.98, 10.304], [0.973, 5.248, 9.815], [8.809, 2.374, 9.186], [3.568, 6.914, 14.436], [3.7, 4.014, 5.782], [5.907, 8.682, 9.036], [4.446, 2.603, 17.328], [2.506, 7.728, 21.475], [6.004, 1.045, 23.003], [0.756, 1.358, 21.176], [6.003, 3.852, 22.941], [6.705, 6.88, 14.98], [9.507, 2.478, 21.47], [5.607, 0.213, 16.233], [3.599, 1.14, 15.554], [2.504, 1.045, 22.998], [3.264, 5.74, 16.192], [9.554, 2.902, 19.301], [6.008, 9.105, 22.949], [6.007, 7.729, 21.479], [4.199, 7.402, 17.121], [2.422, 7.782, 19.34], [4.257, 10.394, 22.574], [10.604, 7.94, 17.063], [0.758, 10.396, 22.572], [6.188, 5.015, 18.575], [4.256, 1.359, 21.183], [9.506, 6.292, 23.0], [6.001, 6.291, 23.002], [7.76, 9.137, 20.998], [4.456, 3.906, 18.832], [0.756, 6.611, 21.18], [2.692, 1.385, 17.47], [4.288, 10.332, 17.794], [2.504, 6.292, 22.996], [4.256, 6.612, 21.18], [2.502, 3.852, 22.935], [7.755, 6.613, 21.187], [1.626, 10.324, 18.143], [4.249, 3.882, 20.985], [0.753, 5.141, 22.565], [5.916, 8.056, 19.399], [0.756, 9.132, 20.994], [5.212, 4.866, 16.001], [0.87, 3.737, 18.67], [4.252, 5.142, 22.566], [6.005, 2.477, 21.474], [0.123, 5.4, 17.9], [4.555, 3.328, 13.169], [7.757, 10.395, 22.578], [6.077, 2.512, 19.375], [2.505, 2.477, 21.467], [7.636, 8.806, 18.78], [2.509, 9.103, 22.944], [9.505, 3.853, 22.939], [0.751, 3.883, 20.982], [5.293, 7.68, 13.882], [4.559, 3.079, 15.232], [0.767, 8.723, 18.78], [2.627, 2.59, 19.301], [7.754, 3.886, 20.988], [7.756, 1.363, 21.189], [9.508, 9.104, 22.952], [5.739, 9.52, 14.692], [6.28, 1.732, 15.157], [7.754, 5.142, 22.571], [7.646, 3.57, 18.886], [4.152, 8.563, 18.639], [9.45, 8.209, 19.429], [9.511, 1.046, 23.0], [7.051, 5.743, 16.587], [2.902, 4.934, 18.08], [7.957, 3.938, 16.982], [1.3, 6.265, 15.622], [1.113, 2.543, 17.174], [4.265, 9.135, 20.993], [2.301, 2.297, 12.316], [9.507, 7.731, 21.48], [9.14, 6.002, 15.763], [7.362, 0.842, 13.69], [8.584, 3.344, 15.058], [2.874, 4.021, 15.27], [8.869, 10.127, 13.995], [1.711, 7.346, 14.029], [5.998, 6.575, 12.371], [5.581, 1.765, 11.168], [8.876, 6.849, 13.613], [7.167, 10.173, 17.412], [9.26, 7.067, 9.058], [8.523, 8.72, 15.695], [3.323, 0.108, 13.647]]}, "run_times": ["melt and quench of 2 cells with the learned potential PET-MAD, 64 runs (157 atoms): 2,581 to 6,597 s each on 4 vCPUs (AMD EPYC, Intel Xeon).", "r²SCAN relaxation, 125 runs (157 atoms): 120 to 1,118 s each on 16 vCPUs (AMD EPYC, Intel Xeon).", "HSE06 single point, 4 runs (157 atoms): 373 to 488 s each on 16 vCPUs (AMD EPYC)."]}